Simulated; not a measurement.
{"formula": "Si2ON2", "space_group": "Cmc2_1", "property": "the elastic constants, and the bulk, shear and Young's moduli, in HSE06", "method": {"name": "small strains in HSE06, starting from the crystal as relaxed in HSE06", "program": "dft", "run_in": "HSE06", "as_run": ["The DFT code strained the relaxed crystal in HSE06. Its stresses are corrected for a coarse k-mesh by runs of r²SCAN."], "in_general": "The crystal is relaxed in HSE06, with D3 dispersion if its ground state is in HSE06+D3 or has layers, chains or molecules, and strained slightly along each independent direction, in its magnetic order. Each cell's atoms are relaxed on a coarse k-mesh, and r²SCAN's change of stress on a fine one corrects for that, except in magnetic, correlated or nearly gapless insulators. The moduli are Hill's means at 0 K. The DFT code relaxes the crystal and each strained cell's atoms, and gives the stresses. Our own scripts combine them and fit the constants."}, "notes": ["The DFT code strained the relaxed crystal in HSE06. Its stresses are corrected for a coarse k-mesh by runs of r²SCAN."], "structure": {"cell": {"a": 8.888, "b": 5.507, "c": 4.858}, "sites": [["Si", "8b", 0.1771, 0.1502, 0], ["O", "4a", 0, 0.2074, 0.0488], ["N", "8b", 0.2197, 0.1235, 0.6558]], "relaxed_in": "HSE06", "starting_structure": "a measured one from the Crystallography Open Database"}, "values": {"bulk_modulus_in_HSE06_in_GPa": 144, "shear_modulus_in_HSE06_in_GPa": 102, "Young's_modulus_in_HSE06_in_GPa": 247}, "notes_on_the_results": {"notes": ["Elastic constants in GPa (atoms relaxed under strains of about 1%, x along a and y in the plane of a and b): C₁₁ = 336, C₁₂ = 90.4, C₁₃ = 58.6, C₂₂ = 261, C₂₃ = 39.1, C₃₃ = 338, C₄₄ = 143, C₅₅ = 64.1, C₆₆ = 79.8.", "A polycrystal, by Hill's mean: bulk modulus 144 GPa, shear modulus 102 GPa, Young's modulus 247 GPa, Poisson's ratio 0.21.", "Held at HSE06's lattice and not its own, and with its atoms relaxed, r²SCAN gives a bulk modulus of 137 GPa and a shear modulus of 102 GPa."]}, "run_times": {"this_calculation": ["r²SCAN relaxation in a fixed cell for the elastic constants, 7 runs (10 atoms, 160 k-points): from 11 s (4 steps) to 29 s (5 steps) on 4 vCPUs, summing to 2.3 min.", "HSE06 relaxation in a fixed cell for the elastic constants, 6 runs (10 atoms, 36 k-points): from 6 s to 18 s (both of those: 3 steps) on 16 vCPUs (AMD EPYC), summing to 65 s.", "r²SCAN single point for the elastic constants, 12 runs (10 atoms): from 3 s (36 k-points) to 13 s (160 k-points) on 4 vCPUs, summing to 80 s.", "Together these used 32 vCPU-minutes."]}}